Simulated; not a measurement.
{"formula": "TbVO4", "space_group": "I4_1/amd", "property": "Seebeck coefficient against doping and temperature", "of": {"carriers": "holes"}, "method": {"name": "Boltzmann equation at a constant relaxation time, on r²SCAN's bands with spin–orbit coupling", "program": "VASP 6.6.1 and BoltzTraP2 26.3.1", "known_error": "In our only tests with gaps over 1 eV in r²SCAN, on three oxides and TiCoSb, whose gaps reach 2.2 eV, it fell short of all 14 measured coefficients, typically by a third."}, "notes": ["The bands are VASP's, with its own PAW files, since our DFT code can't give spin–orbit coupling with the PAW files that we made to hold 4f in the core. So their gap without the coupling can differ from the ground state's.", "BoltzTraP2 interpolated the bands from 112 k-points that symmetry leaves distinct, and misses further points near the edges by about 1 meV.", "Each mass is that of one parabolic band with as many holes and the same conductivity or Seebeck coefficient.", "The values without an axis are for grains of all orientations side by side.", "While one sign of carrier conducts, the coefficient depends on how the relaxation time changes with energy, and not on its length. The second set of values has scattering in proportion to the density of states, which in doped crystals missed measurements by more, nearly always falling short, and sometimes had the wrong sign.", "Doping only moves the Fermi level in the static crystal's bands, which is crude at 10²¹ per cm³. Phonon drag and polarons are left out, and whether the crystal can be so doped or so heated isn't calculated.", "The remaining notes are on the crystal's structure and ground state.", "Tb is calculated as trivalent, with its 4f electrons held in the core, so their moment and levels are left out. Its PAW file is pslibrary's, regenerated with an added f projector that was set by agreement with VASP.", "Tb's filled 4f level can really lie above the anions' bands, and narrow the gap greatly.", "The gap in r²SCAN is usually too narrow, unless a real 4f level lies inside it."], "caution": "Some of these results are doubtful; see the notes after them.", "values": {"net_doping_per_cm3": [1e+18, 1e+19, 1e+20, 1e+21], "seebeck_coefficient_microvolt_per_K": {"300 K": [730, 532, 336, 158], "600 K": [835, 637, 439, 248], "900 K": [881, 683, 484, 288]}, "seebeck_coefficient_with_scattering_by_density_of_states_microvolt_per_K": {"300 K": [678, 480, 284, 105], "600 K": [773, 575, 378, 192], "900 K": [834, 636, 438, 247]}, "seebeck_coefficient_by_axis_microvolt_per_K": {"a": {"300 K": [721, 523, 327, 150], "600 K": [825, 627, 430, 240], "900 K": [874, 676, 478, 282]}, "c": {"300 K": [765, 567, 369, 182], "600 K": [862, 664, 466, 270], "900 K": [897, 698, 500, 302]}}, "conductivity_over_relaxation_time_1e18_per_ohm_m_s": {"300 K": [0.0066, 0.066, 0.67, 6.7], "600 K": [0.0067, 0.067, 0.68, 6.8], "900 K": [0.0066, 0.066, 0.66, 6.6]}, "conductivity_over_relaxation_time_by_axis_1e18_per_ohm_m_s": {"a": {"300 K": [0.0079, 0.079, 0.79, 7.6], "600 K": [0.0074, 0.074, 0.74, 7.3], "900 K": [0.007, 0.07, 0.7, 6.9]}, "c": {"300 K": [0.0041, 0.041, 0.42, 4.9], "600 K": [0.0054, 0.054, 0.54, 5.7], "900 K": [0.0059, 0.059, 0.59, 6.0]}}, "fermi_level_below_the_valence_band_top_eV": {"300 K": [-0.16, -0.1, -0.03, 0.05], "600 K": [-0.37, -0.25, -0.13, 0.01], "900 K": [-0.6, -0.42, -0.24, -0.05]}, "conductivity_mass_in_electron_masses": {"300 K": [4.2, 4.2, 4.2, 4.2], "600 K": [4.2, 4.2, 4.2, 4.2], "900 K": [4.2, 4.2, 4.2, 4.3]}, "seebeck_mass_in_electron_masses": {"300 K": [6.2, 6.3, 6.3, 6.6], "600 K": [7.0, 7.1, 7.1, 7.2], "900 K": [6.7, 6.7, 6.7, 6.7]}, "highest_power_factor_over_relaxation_time_1e10_W_per_m_K2_s": {"300 K": 17, "600 K": 42, "900 K": 55}, "doping_at_that_power_factor_per_cm3": {"300 K": 1e+21, "600 K": 1e+21, "900 K": 1e+21}, "seebeck_coefficient_at_that_power_factor_microvolt_per_K": {"300 K": 158, "600 K": 248, "900 K": 288}, "gap_of_these_bands_eV": 3.34}, "structure": {"origin_choice": 2, "cell": {"a": 7.157, "c": 6.291}, "sites": [["Tb", "4a", 0, 0.75, 0.125], ["V", "4b", 0, 0.25, 0.375], ["O", "16h", 0, 0.0667, 0.2015]], "relaxed_in": "r²SCAN", "starting_structure": "a measured one from the Crystallography Open Database"}, "ground_state": {"method": "r²SCAN", "program": "our DFT code", "energy_above_hull_meV_per_atom": 0, "magnetic_order_without_4f_moments": "none"}, "notes_on_the_results": {"notes": ["The bands have a gap of 3.34 eV, against a gap of 3.34 eV without spin–orbit coupling. The 4f electrons of Tb are held in the core. That leaves out their moments, which would scatter the carriers, and their levels, which may lie in the gap and trap them.", "Within 0.3 eV of their top, the valence bands have maxima at Γ (one valley), at a point near k = (0, 0, 0.38) (2 valleys, 0.12 eV lower) and at a point near k = (0, 0, 0.4) (2 valleys, 0.15 eV lower). Here k is in the reciprocal axes of the conventional cell. Valleys with a barrier of under 15 meV between them count as one.", "The highest power factor is sought among the dopings of 10¹⁷ to 10²¹ per cm³ that give the coefficient the carriers' own sign, and leave the Fermi level within 0.5 eV of the gap. At 300, 600 and 900 K it is still rising at one of those limits.", "The remaining notes are on the crystal's structure and ground state.", "An estimate puts this formula's other structure higher. It rests on a stored DFT result in our DFT code's r²SCAN+rVV10, shifted by a fit to the scale of our DFT code's r²SCAN. Only the shift depends on a structure that a learned potential relaxed."]}, "run_times": {"this_property": ["VASP, r²SCAN single point, 2 runs (12 atoms): 50 s (3×3×3 k-mesh, light settings) and 2.3 min (5×5×5 k-mesh) on 4 vCPUs (AMD EPYC).", "VASP, r²SCAN single point with band energies (12 atoms, 4×4×4 k-mesh, bands at 79 k-points): 7.6 min on 4 vCPUs (AMD EPYC).", "VASP, r²SCAN+SOC single point with band energies, 2 runs (12 atoms, 4×4×4 k-mesh): 15 min (bands at 36 k-points) and 26 min (bands at 104 k-points) on 16 vCPUs (AMD EPYC).", "BoltzTraP2, band interpolation and Boltzmann transport (12 atoms, 13 bands, 112 irreducible k-points): 7 s on 4 vCPUs (Intel Xeon).", "BoltzTraP2, band interpolation and search for valleys (12 atoms, 13 bands, 112 irreducible k-points): 3 s on 4 vCPUs (Intel Xeon).", "Together these used 12 vCPU-hours."]}}